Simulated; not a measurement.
{"formula": "MgSO4·H2O", "space_group": "C2/c", "property": "spin–orbit splittings at the band edges", "method": {"name": "r²SCAN with spin–orbit coupling", "program": "dft", "known_error": "In our tests on 11 semiconductors with no atom heavier than tellurium, r²SCAN's split-off energies were typically 5% under the measured ones (in Carrier and Wei, arXiv:cond-mat/0403409), while its gaps are usually too narrow, and its spin splittings have had only one test against measurement (Sakano et al., arXiv:1205.3005)."}, "notes": ["The bands, and so the gap, were made self-consistent with spin–orbit coupling, with no atom moved.", "The crystal has an inversion, which with time reversal keeps every level twofold, so no band's spins are split.", "The remaining notes are on the crystal's structure and ground state.", "The gap in r²SCAN is typically 20 to 30% too narrow, by our tests."], "structure": {"cell": {"a": 6.783, "b": 7.775, "c": 7.507, "beta": 116.09}, "sites": [["Mg", "4c", 0.25, 0.25, 0], ["H", "8f", 0.0875, 0.0439, 0.7057], ["S", "4e", 0, 0.4113, 0.25], ["O", "4e", 0, 0.8812, 0.25], ["O", "8f", 0.0259, 0.3037, 0.1013], ["O", "8f", 0.1972, 0.477, 0.8466]], "relaxed_in": "r²SCAN", "starting_structure": "a measured one from the Crystallography Open Database"}, "values": {"r²SCAN_gap_without_the_coupling_eV": 6.45, "r²SCAN_gap_with_the_coupling_eV": 6.45, "valence_top_at": "Γ", "conduction_bottom_at": "Γ", "valence_spin_splitting_meV": 0, "valence_spin_splitting_coefficient_α_eV_Å": 0, "conduction_spin_splitting_meV": 0, "conduction_spin_splitting_coefficient_α_eV_Å": 0}, "ground_state": {"method": "r²SCAN", "program": "dft", "energy_above_hull_meV_per_atom": 0, "magnetic_order": "none"}, "notes_on_the_results": {"notes": ["Without the coupling, neither edge is a threefold level that lies clear of the other bands, so no split-off energy is given."]}, "run_times": {"this_property": ["r²SCAN+SOC single point with band energies (18 atoms, 63 k-points, with a search for the band edges over many further k-points): 13 s on 16 vCPUs (AMD EPYC)."]}}